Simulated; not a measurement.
{"formula": "USbS4", "space_group": "P2/m", "property": "band gap", "method": {"name": "HSE06, without phonons or spin–orbit coupling", "program": "dft", "known_error": "We have no test on such magnets, and in our tests on four magnetic dioxides of actinides HSE06 missed the measured gap by 0.3 eV on average."}, "notes": ["Whether the gap is direct is judged in the zone of the magnetic cell, which is twice as large as the crystal's primitive cell and folds its bands.", "Spin–orbit coupling, which is left out, splits a partly filled f shell, and may change this gap markedly.", "The remaining notes are on the crystal's structure and ground state.", "A partly filled 5f shell has several states in r²SCAN, and a calculation can end in one that is up to 0.1 eV per atom above the lowest, with another gap and another ranking of the magnetic orders.", "The ground state's moments on uranium are the spins alone, without the orbital moments that spin–orbit coupling brings. The real moments on uranium, and their order, may be quite different, or they may vanish.", "r²SCAN puts the filled 5f levels of uranium too high and the empty ones too low, so the real gap may be much wider than r²SCAN's.", "r²SCAN+rVV10 can choose the wrong magnetic order, or give one to a crystal that really has none."], "structure": {"cell": {"a": 5.767, "b": 3.973, "c": 6.85, "beta": 90.55}, "sites": [["U", "1a", 0, 0, 0], ["Sb", "1f", 0, 0.5, 0.5], ["S", "2m", 0.2433, 0, 0.3187], ["S", "2n", 0.241, 0.5, 0.8435]], "relaxed_in": "r²SCAN+rVV10", "starting_structure": "a calculated one from the Alexandria database"}, "values": {"band_gap_eV": 1.59, "gap_type": "indirect", "least_direct_gap_eV": 1.72, "band_gap_with_spin_orbit_eV": null}, "ground_state": {"method": "r²SCAN+rVV10", "program": "dft", "energy_above_hull_meV_per_atom": 75, "band_gap_eV": 0.9, "band_gap_with_spin_orbit_eV": 0.73, "magnetic_order": "antiferromagnetic"}, "notes_on_the_results": {"notes": ["HSE06 with spin–orbit coupling isn't set up here for magnets. The change that the coupling makes in r²SCAN+rVV10 would leave a gap of 1.43 eV, but what it does to this partly filled shell there needn't hold in HSE06."]}, "run_times": {"this_property": ["HSE06 single point with band energies, 2 runs (12 atoms, 36 k-points, bands at 6 k-points, spin-polarised): 8.3 to 10 min each on 16 vCPUs (Intel Xeon).", "PBEsol+U single point, 2 runs (12 atoms, 9 k-points, spin-polarised): 18 to 21 s each on 4 vCPUs (Intel Xeon).", "PBEsol+U search for the lowest filling of the orbitals (12 atoms, 9 k-points, spin-polarised, light settings): 13 s on 4 vCPUs (Intel Xeon).", "Together these used 5.1 vCPU-hours."]}}